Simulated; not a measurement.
{"formula": "Sr3Ce2ZrP6", "space_group": "C2/m", "property": "effective masses", "method": {"name": "r²SCAN+rVV10 without spin–orbit coupling or phonons, as the bare bands' conductivity masses, averaged over each edge's carriers at 300 K", "program": "The DFT code and BoltzTraP2 26.3.1", "known_error": "We have no test on f bands, whose masses depend strongly on the functional."}, "notes": ["A carrier's mass is the harmonic mean over directions.", "The distance to the next band is the least at one k-point, among the states within 0.1 eV of the edge.", "Spin–orbit coupling splits a degenerate valence top, and can make the holes' density-of-states mass lighter.", "Coordinates of k are in the reciprocal axes of the conventional cell.", "The remaining notes are on the crystal's structure and ground state.", "r²SCAN leaves the 4f electron of trivalent Ce at the Fermi level, which can make an insulator a metal. A partly filled 4f shell has several states in r²SCAN, and a calculation can end in one that is up to 0.1 eV per atom above the lowest."], "caution": "Some of these results are doubtful; see the notes after them.", "values": {"electron_mass_mₑ": 1.2, "electron_masses_by_direction_mₑ": {"at 18° from the normal to the ab plane": 0.98, "along b": 1.3, "at 18° from a": 1.5}, "electron_density_of_states_mass_mₑ": 2.1, "effective_density_of_conduction_states_at_300_K_per_cm3": 7.6e+19, "conduction_bottom_at": "zone-boundary point k = (0, 1, 0)", "distance_to_the_next_conduction_band_eV": 0.02, "hole_mass_mₑ": 0.9, "hole_masses_by_direction_mₑ": {"along b": 0.78, "along a": 0.78, "normal to the ab plane": 1.3}, "hole_density_of_states_mass_mₑ": 1.5, "effective_density_of_valence_states_at_300_K_per_cm3": 4.7e+19, "valence_top_at": "Γ", "distance_to_the_next_valence_band_eV": 0.0}, "structure": {"cell": {"a": 7.122, "b": 12.336, "c": 7.295, "beta": 109.02}, "sites": [["Sr", "2a", 0, 0, 0], ["Sr", "4g", 0, 0.332, 0], ["Ce", "4h", 0, 0.1664, 0.5], ["Zr", "2d", 0, 0.5, 0.5], ["P", "4i", 0.2509, 0, 0.7156], ["P", "8j", 0.2324, 0.3393, 0.7154]], "relaxed_in": "r²SCAN+rVV10", "starting_structure": "a calculated one from the Alexandria database"}, "ground_state": {"method": "r²SCAN+rVV10", "program": "dft", "energy_above_hull_meV_per_atom": 6, "magnetic_order": "none"}, "notes_on_the_results": {"notes": ["Two bands meet at the valence top, to within 5 meV.", "The conduction band may be cerium's 4f, which r²SCAN misplaces.", "The remaining notes are on the crystal's structure and ground state.", "At its size, the gap in r²SCAN+rVV10 is typically 20 to 40% too narrow, by our tests, and can be under half the real one.", "Its Ce comes out tetravalent, with no moment, which is doubtful in a compound without N, O, F or Cl: in our tests Ce was trivalent in all 30 such compounds that had a gap and a measured structure, though most of their formulas ask for that. So the real crystal, if it exists, may have moments on Ce, and then a narrower gap or none, whatever the method's usual error."]}, "run_times": {"this_property": ["r²SCAN+rVV10 single point with band energies, 6 runs (12 atoms, 100 k-points): from 11 s (bands at 320 k-points) to 34 s (bands at 265 k-points) on 16 vCPUs, summing to 2.0 min.", "BoltzTraP2, band interpolation and Boltzmann transport (12 atoms, 17 bands, 698 irreducible k-points): 34 s on 4 vCPUs (Intel Xeon).", "Together these used 34 vCPU-minutes."]}}